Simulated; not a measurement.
{"material": "amorphous SiO₂/largely crystalline HfO₂ with an oxide layer of 75% Sr and 25% Li", "family": "dipole layers between amorphous silica and largely crystalline hafnia", "design": {"dopant": "Sr", "codopant": "Li", "share": 25}, "added_cations_1e14_per_cm2": {"Li": 1.81, "Sr": 5.44}, "method": "Learned potentials made this structure. NEP89 quenched the two films, and PET-MAD relaxed them, and then, with every mass set to 25 u, melted the middle of the stack at 5000 K, held it at 3200 K for 4.5 ps, cooled it to 1400 K in 9 ps and then to 100 K, and relaxed it. r²SCAN at 500 eV (PAW, Γ point, dipole correction) then relaxed it for up to 12 steps, towards 0.12 eV/Å. Atoms tagged 0 stayed where the potentials put them, and those tagged 2 moved as one body. The undoped stacks' and crystalline oxides' values were calculated beforehand in the DFT code, with the same PAW files. A threshold shift is the vacuum step of a blank, which is the same stack with a layer of HfO₂, less this stack's.", "check_against_measurements": "This method missed its check: for six elements, differences between mean shifts were 0.32 V off, where 0.25 was allowed and predicting no change gives 0.44. That supports a large change's direction, and not its size. The other quantities are unchecked. No measured shift was compared for Li. Measured with Sr alone, in other stacks: the most negative of five caps of unknown dose (Kirsch et al., Applied Physics Letters, 2008), whose shifts were 0.25 to 0.6 V in size (Sivasubramani et al., VLSI Symposium 2007).", "limits": "There is no silicon channel, gate metal or fixed charge, and the layer was put at the interface by hand. The potentials have no explicit long-range electrostatics. PET-MAD's energies favour large dipoles more than r²SCAN's do, so it probably exaggerates differences between layers. The slab's free faces can set its gap. The melt's height is fixed by an assumed volume for each oxide, which the added thickness mostly repeats.", "note": "This is one small glass. Its step scatters from glass to glass by 0.6 to 1.2 V, depending on the layer, so only the mean of many is a prediction. A state's shares are as the DFT code divides it among the atoms, and another division would give other shares.", "zero_of_the_shifts": "The blank only adds HfO₂ to HfO₂, which should shift nothing, yet its vacuum step lies 0.26 ± 0.05 V from that of the stack with no layer, for an unknown cause. So the zero of these shifts is unsure by about that much, and those from the blank were mostly more negative than the measured ones.", "threshold_shift_of_all_cells_V": {"mean": -1.219, "standard_error": 0.075, "cells": 128, "mean_from_the_stack_with_no_layer": -0.954}, "r2SCAN": {"vacuum_step_hafnia_less_silica_eV": -0.871, "slab_gap_eV": 4.042, "highest_filled_state_shares": {"Si": 0.04, "O": 0.95, "Hf": 0.0, "Sr": 0.01, "Li": 0.0}, "lowest_empty_state_shares": {"Si": 0.04, "O": 0.56, "Hf": 0.22, "Sr": 0.17, "Li": 0.02}, "threshold_shift_V": -0.522, "largest_force_left_eV_per_angstrom": 0.755, "dopants": {"Li": {"effective_coordination_number": 2.44, "oxygen_bond_angstrom": 1.871, "share_of_its_oxygens_on_Si": 0.0, "share_of_its_oxygens_on_Hf": 1.0}, "Sr": {"effective_coordination_number": 5.11, "oxygen_bond_angstrom": 2.512, "share_of_its_oxygens_on_Si": 0.67, "share_of_its_oxygens_on_Hf": 0.53}}, "Si_O_Si_bridges": 42, "oxygens_on_one_Si": 12, "O_O_bonds": 0}, "structure_from_the_learned_potentials": {"cell_angstrom": [10.5, 10.5, 29.0], "elements": "Si O O O O O O O O O Si Si O Si O O O O O Si O O Si Si Si O O Si O O O O O Si Si Si Si O O O Si O Si O O Si O Si O O O O O O O Si Si O O Si O Si Si O O Si O O O O O Si Hf Hf O Hf Hf O O O Hf O Hf O O O O O O O O O O O Hf Hf O O O O O O O O O O O Hf O O O Hf O Hf Hf O Hf O O Hf O Hf Hf O O Hf O O Hf O O Hf Hf O Hf O O O Hf O Hf O O Hf Sr O O Li Sr O O Sr Sr Li Sr O Sr O O", "tags": "010010000000111110100001100110100011110101010110101010110010011000011110111212122212222222211122112221121221121212111212122211122111212111121221111111111111111", "positions_angstrom": [[1.001, 0.464, 6.416], [0.697, 8.957, 10.059], [0.733, 9.462, 5.789], [10.414, 1.648, 6.074], [4.698, 9.538, 10.157], [9.079, 9.995, 8.753], [3.467, 5.588, 7.628], [7.79, 6.24, 5.428], [2.524, 7.428, 5.803], [0.857, 7.606, 7.74], [3.625, 1.691, 6.879], [9.263, 5.832, 6.01], [10.237, 1.378, 13.427], [5.714, 8.482, 10.837], [7.764, 1.436, 12.886], [6.085, 3.212, 12.113], [7.297, 9.005, 10.611], [1.061, 4.887, 7.977], [1.545, 10.216, 12.605], [0.24, 6.236, 8.37], [2.949, 3.075, 7.366], [9.174, 3.035, 8.107], [0.988, 7.881, 6.138], [7.657, 2.764, 11.926], [2.232, 3.573, 11.3], [4.939, 6.402, 5.479], [7.831, 2.153, 6.05], [0.646, 0.898, 12.102], [0.16, 6.483, 9.95], [4.55, 7.909, 7.56], [4.718, 1.537, 10.61], [6.599, 3.22, 8.107], [0.977, 0.293, 8.021], [2.572, 4.368, 8.24], [8.758, 1.31, 14.194], [0.088, 10.271, 9.341], [1.24, 5.937, 13.078], [0.556, 7.255, 12.289], [10.41, 6.859, 5.418], [8.354, 6.578, 13.539], [3.802, 6.824, 6.595], [7.901, 2.331, 10.38], [9.294, 2.764, 6.484], [7.91, 4.8, 9.763], [5.089, 1.95, 6.212], [1.18, 7.58, 10.749], [2.717, 3.942, 9.794], [7.906, 3.385, 9.084], [1.471, 2.256, 11.681], [3.947, 0.714, 8.113], [4.533, 1.396, 13.393], [9.305, 6.053, 7.634], [10.382, 0.721, 10.646], [6.349, 5.993, 7.59], [1.494, 4.865, 11.865], [4.77, 2.276, 12.066], [7.565, 9.588, 9.083], [6.233, 4.165, 5.653], [2.696, 7.235, 10.663], [6.339, 5.727, 5.983], [6.504, 0.295, 8.858], [4.95, 0.459, 9.389], [4.576, 0.495, 14.8], [2.498, 0.951, 5.968], [7.126, 8.416, 8.064], [6.422, 2.822, 6.52], [9.533, 4.225, 5.758], [8.516, 3.983, 12.554], [5.684, 7.12, 9.885], [3.644, 3.473, 12.115], [5.526, 7.926, 12.284], [5.906, 7.376, 8.295], [1.669, 3.108, 19.451], [0.266, 0.297, 18.11], [9.04, 6.783, 17.812], [8.836, 7.166, 23.153], [5.456, 8.54, 19.472], [1.832, 8.421, 21.569], [3.605, 9.737, 19.862], [1.835, 0.446, 21.764], [3.585, 9.833, 22.053], [5.334, 8.421, 21.571], [7.135, 6.141, 17.31], [0.088, 6.017, 23.577], [3.585, 3.21, 23.524], [8.835, 5.694, 21.767], [0.085, 8.456, 23.526], [5.333, 3.17, 21.568], [7.081, 3.209, 23.523], [7.084, 8.459, 23.529], [3.586, 0.77, 23.577], [2.01, 1.291, 18.772], [1.875, 6.731, 17.856], [8.606, 2.677, 15.119], [3.585, 4.582, 22.053], [0.085, 9.831, 22.055], [4.596, 1.979, 18.435], [5.146, 5.44, 17.418], [0.086, 3.208, 23.522], [7.084, 0.769, 23.582], [1.835, 3.171, 21.568], [0.032, 1.462, 16.529], [10.122, 2.125, 18.988], [3.586, 6.019, 23.58], [9.023, 9.621, 17.873], [8.834, 8.421, 21.571], [5.337, 0.445, 21.763], [8.765, 4.89, 14.366], [10.077, 4.471, 16.6], [5.334, 5.696, 21.764], [8.402, 10.434, 15.0], [7.084, 9.832, 22.057], [5.36, 9.732, 17.837], [1.836, 7.166, 23.151], [9.037, 2.832, 17.326], [7.612, 1.452, 17.632], [7.25, 10.16, 16.79], [8.834, 0.445, 21.768], [0.134, 7.246, 19.638], [5.336, 1.916, 23.151], [7.744, 4.223, 18.053], [8.835, 1.917, 23.153], [5.334, 7.166, 23.153], [7.083, 6.02, 23.577], [1.83, 9.486, 17.721], [3.657, 0.417, 17.901], [5.962, 0.816, 15.58], [0.086, 0.769, 23.578], [1.836, 1.918, 23.151], [7.203, 5.155, 15.571], [0.132, 9.727, 19.936], [1.895, 8.28, 19.375], [7.083, 4.582, 22.052], [3.382, 4.3, 19.947], [0.086, 4.582, 22.052], [4.445, 9.443, 14.502], [7.145, 9.618, 19.991], [2.018, 4.135, 17.739], [8.829, 8.245, 19.36], [1.838, 5.696, 21.761], [0.176, 5.678, 18.167], [3.581, 8.46, 23.523], [8.834, 3.171, 21.569], [3.485, 5.528, 18.39], [4.215, 5.956, 11.838], [6.92, 7.161, 19.222], [7.01, 8.099, 16.504], [8.837, 1.774, 20.242], [1.356, 3.049, 15.399], [0.309, 5.169, 14.143], [2.626, 6.413, 13.704], [6.925, 8.387, 14.131], [2.214, 8.783, 14.272], [5.21, 1.98, 20.119], [8.506, 6.396, 11.191], [3.779, 7.222, 19.446], [5.887, 3.064, 16.709], [3.389, 1.028, 15.854], [0.248, 4.537, 19.835]]}, "structure_after_r2SCAN": {"cell_angstrom": [10.5, 10.5, 29.0], "elements": "Si O O O O O O O O O Si Si O Si O O O O O Si O O Si Si Si O O Si O O O O O Si Si Si Si O O O Si O Si O O Si O Si O O O O O O O Si Si O O Si O Si Si O O Si O O O O O Si Hf Hf O Hf Hf O O O Hf O Hf O O O O O O O O O O O Hf Hf O O O O O O O O O O O Hf O O O Hf O Hf Hf O Hf O O Hf O Hf Hf O O Hf O O Hf O O Hf Hf O Hf O O O Hf O Hf O O Hf Sr O O Li Sr O O Sr Sr Li Sr O Sr O O", "tags": "010010000000111110100001100110100011110101010110101010110010011000011110111212122212222222211122112221121221121212111212122211122111212111121221111111111111111", "positions_angstrom": [[1.001, 0.464, 6.416], [0.711, 9.028, 10.045], [0.733, 9.462, 5.789], [10.414, 1.648, 6.074], [4.714, 9.645, 10.258], [9.079, 9.995, 8.753], [3.467, 5.588, 7.628], [7.79, 6.24, 5.428], [2.524, 7.428, 5.803], [0.857, 7.606, 7.74], [3.625, 1.691, 6.879], [9.263, 5.832, 6.01], [10.167, 1.578, 13.244], [5.718, 8.528, 10.856], [7.64, 1.821, 12.89], [5.905, 3.509, 11.935], [7.3, 9.012, 10.614], [1.061, 4.887, 7.977], [1.91, 11.03, 12.284], [0.24, 6.236, 8.37], [2.949, 3.075, 7.366], [9.174, 3.035, 8.107], [0.988, 7.881, 6.138], [7.528, 3.091, 11.884], [2.152, 3.775, 11.232], [4.939, 6.402, 5.479], [7.831, 2.153, 6.05], [0.596, 1.318, 11.912], [0.288, 6.522, 9.949], [4.55, 7.909, 7.56], [4.738, 1.694, 10.452], [6.599, 3.22, 8.107], [0.977, 0.293, 8.021], [2.572, 4.368, 8.24], [8.746, 1.638, 14.084], [0.081, 10.32, 9.325], [1.491, 6.204, 13.033], [0.76, 7.492, 12.256], [10.41, 6.859, 5.418], [8.772, 6.926, 13.406], [3.802, 6.824, 6.595], [7.832, 2.424, 10.415], [9.294, 2.764, 6.484], [7.95, 4.835, 9.705], [5.089, 1.95, 6.212], [1.289, 7.682, 10.693], [2.844, 4.011, 9.784], [7.906, 3.385, 9.084], [0.845, 2.893, 11.367], [3.947, 0.714, 8.113], [4.759, 1.35, 13.158], [9.305, 6.053, 7.634], [10.317, 0.802, 10.562], [6.349, 5.993, 7.59], [1.904, 5.274, 11.733], [4.733, 2.354, 11.928], [7.565, 9.588, 9.083], [6.233, 4.165, 5.653], [2.858, 7.537, 10.71], [6.339, 5.727, 5.983], [6.504, 0.295, 8.858], [4.962, 0.504, 9.371], [4.857, 0.744, 14.708], [2.498, 0.951, 5.968], [7.126, 8.416, 8.064], [6.422, 2.822, 6.52], [9.533, 4.225, 5.758], [8.323, 4.361, 12.491], [5.677, 7.17, 9.892], [3.379, 3.266, 12.18], [5.438, 8.004, 12.306], [5.906, 7.376, 8.295], [1.866, 3.627, 19.117], [0.469, 0.759, 17.828], [9.216, 7.269, 17.534], [9.035, 7.72, 22.795], [5.678, 8.976, 19.121], [2.031, 8.974, 21.211], [3.792, 10.21, 19.54], [2.034, 1.0, 21.406], [3.784, 10.386, 21.694], [5.533, 8.974, 21.213], [7.304, 6.535, 17.263], [0.287, 6.57, 23.219], [3.784, 3.764, 23.166], [9.034, 6.248, 21.409], [0.284, 9.01, 23.168], [5.532, 3.724, 21.209], [7.28, 3.762, 23.165], [7.283, 9.013, 23.17], [3.785, 1.323, 23.219], [2.17, 1.778, 18.533], [2.051, 7.244, 17.523], [8.646, 3.042, 14.982], [3.784, 5.135, 21.694], [0.284, 10.385, 21.697], [4.671, 2.585, 18.057], [5.333, 5.864, 17.117], [0.284, 3.762, 23.164], [7.283, 1.323, 23.224], [2.034, 3.725, 21.21], [0.202, 1.958, 16.252], [10.335, 2.62, 18.708], [3.784, 6.573, 23.222], [9.259, 10.095, 17.564], [9.033, 8.975, 21.213], [5.536, 0.999, 21.405], [8.958, 5.244, 14.294], [10.126, 4.966, 16.289], [5.533, 6.249, 21.406], [8.454, 10.76, 14.885], [7.283, 10.385, 21.699], [5.509, 10.318, 17.612], [2.035, 7.72, 22.793], [9.234, 3.271, 17.104], [7.8, 1.935, 17.532], [7.404, 10.645, 16.683], [9.033, 0.998, 21.41], [0.348, 7.734, 19.322], [5.534, 2.47, 22.793], [7.924, 4.671, 17.872], [9.034, 2.471, 22.794], [5.533, 7.72, 22.795], [7.282, 6.574, 23.219], [2.036, 10.0, 17.448], [3.801, 0.914, 17.666], [6.163, 1.333, 15.429], [0.284, 1.323, 23.22], [2.035, 2.472, 22.793], [7.381, 5.802, 15.374], [0.309, 10.22, 19.612], [2.117, 8.757, 19.047], [7.282, 5.136, 21.694], [3.57, 4.851, 19.586], [0.285, 5.136, 21.694], [4.886, 9.669, 14.546], [7.356, 10.116, 19.593], [2.152, 4.622, 17.377], [9.04, 8.729, 19.055], [2.037, 6.25, 21.403], [0.362, 6.198, 17.839], [3.78, 9.014, 23.165], [9.033, 3.724, 21.211], [3.642, 6.02, 18.003], [4.328, 5.87, 11.715], [7.142, 7.541, 19.135], [7.093, 8.563, 16.638], [8.916, 2.302, 19.854], [1.711, 3.32, 15.16], [0.528, 5.242, 13.876], [2.885, 6.638, 13.659], [7.033, 8.343, 14.254], [3.09, 9.116, 13.081], [5.415, 2.736, 19.668], [8.559, 6.503, 11.11], [3.995, 7.699, 19.075], [6.1, 3.552, 16.416], [3.599, 1.361, 15.603], [0.432, 5.047, 19.483]]}, "run_times": ["melt and quench of 2 cells with the learned potential PET-MAD, 64 runs (159 atoms): 2,457 to 6,247 s each on 4 vCPUs (AMD EPYC, Intel Xeon).", "r²SCAN relaxation, 128 runs (159 atoms): 148 to 805 s each on 16 vCPUs (AMD EPYC, Intel Xeon).", "HSE06 single point, 4 runs (159 atoms): 485 to 818 s each on 16 vCPUs (AMD EPYC, Intel Xeon)."]}